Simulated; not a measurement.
{"formula": "Cu3TaTe2Se2", "space_group": "Cmm2", "property": "band gap under pressure", "method": {"name": "r²SCAN+rVV10, from cells of slightly less and more volume with the shape and atoms relaxed, at 0 K", "program": "dft", "known_error": "In our tests of r²SCAN on nine mostly stiff crystals without moments, the gap's dE/d ln V was on average 1.0 eV from the measured one and its dE/dP 7 meV per GPa, though a soft crystal's error per GPa can be many times that."}, "notes": ["The slopes leave out spin–orbit coupling, which can change them.", "The remaining notes are on the crystal's structure and ground state.", "r²SCAN+rVV10 puts Cu's and Ag's filled d levels too high, so such a compound's gap is typically 0.6 to 1.1 eV too narrow, and can close."], "structure": {"cell": {"a": 8.081, "b": 8.254, "c": 5.738}, "sites": [["Cu", "2a", 0, 0, 0], ["Cu", "4c", 0.25, 0.25, 0.4886], ["Ta", "2a", 0, 0, 0.495], ["Te", "4d", 0.2685, 0, 0.7599], ["Se", "4e", 0, 0.2414, 0.2489]], "relaxed_in": "r²SCAN+rVV10", "starting_structure": "a calculated one from the Materials Project"}, "values": {"gap_slope_with_pressure_meV_per_GPa": -35.4, "gap_slope_with_log_volume_eV": 1.41, "least_direct_gap_slope_with_log_volume_eV": 1.82, "hydrostatic_bulk_modulus_GPa": 39.7}, "ground_state": {"method": "r²SCAN+rVV10", "program": "dft", "energy_above_hull_meV_per_atom": 2, "band_gap_eV": 1.31, "band_gap_with_spin_orbit_eV": 1.25, "magnetic_order": "none"}, "notes_on_the_results": {"notes": ["With 2% less and more volume (steps of 0.02 in ln V), and the shape and atoms relaxed, the pressure changes by +0.83 and −0.76 GPa, which is a bulk modulus of 39.7 GPa. Each 1% of volume changes a by 0.27%, b by 0.39% and c by 0.35%.", "The r²SCAN+rVV10 gap changes by −29 meV when squeezed and by +27 meV when stretched, so dE/d ln V is 1.41 eV and dE/dP is −35.4 meV per GPa.", "The least direct gap changes by −38 meV when squeezed and by +35 meV when stretched, so its dE/d ln V is 1.82 eV and its dE/dP is −45.8 meV per GPa."]}, "run_times": {"this_property": ["r²SCAN+rVV10 relaxation in a fixed cell, 6 runs (8 atoms, 200 k-points): from 11 s (1 step) to 41 s (4 steps) on 16 vCPUs (AMD EPYC), summing to 2.5 min.", "r²SCAN+rVV10 single point with band energies, 3 runs (8 atoms, 48 k-points, bands at 35 k-points): 21 to 22 s each on 4 vCPUs (AMD EPYC), summing to 65 s.", "Together these used 44 vCPU-minutes."]}}